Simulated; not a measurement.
{"formula": "La12Co6Pd", "space_group": "Im-3", "property": "magnetic ordering temperature, exchange couplings and magnons", "method": {"name": "r²SCAN linear response, with a classical Monte Carlo", "program": "The DFT code and UppASD 6.0.2"}, "notes": ["The spins are turned slightly, with all the electrons free to relax, and the energy is mapped on E = −Σ J e·e over pairs of unit vectors, so a positive J favours parallel spins.", "The model leaves out anisotropy, which can hold a collinear order against a small gain.", "The Curie–Weiss temperature is much rougher than an ordering temperature, and can have the wrong sign where couplings compete.", "A coupling's neighbours are the number of such pairs that an atom of its first site has, on average.", "The remaining notes are on the crystal's structure and ground state.", "r²SCAN puts the magnetic metals Cr, Fe and Co too low in energy beside many of their compounds, so one that has been made can seem unstable, most of all where that element is among its competing phases.", "r²SCAN can give a metal moments that are too large, or that the real one lacks, and can choose the wrong order."], "caution": "Some of these results are doubtful; see the notes after them.", "structure": {"cell": {"a": 10.086}, "sites": [["La", "24g", 0, 0.1909, 0.3061], ["Co", "12e", 0.1125, 0, 0.5], ["Pd", "2a", 0, 0, 0]], "relaxed_in": "r²SCAN", "starting_structure": "a calculated one from the Alexandria database"}, "values": {"curie_temperature_K": null, "mean_field_temperature_K": null, "curie_weiss_temperature_K": 153, "model_keeps_the_order": false, "magnon_bandwidth_meV": null, "mean_spins_by_hirshfeld_partitioning_μB": {"Co": 0.83}, "chief_couplings": [{"pair": "Co–Co", "distance_Å": 2.27, "neighbours": 1, "spins": "parallel", "J_meV": 79.7}, {"pair": "Co–Co", "distance_Å": 4.07, "neighbours": 4, "spins": "67% opposed", "J_meV": {"from": -3.2, "to": -2.3}}, {"pair": "Co–Co", "distance_Å": 6.28, "neighbours": 4, "spins": "67% opposed", "J_meV": 2.9}, {"pair": "Co–Co", "distance_Å": 6.48, "neighbours": 8, "spins": "67% opposed", "J_meV": -2.6}, {"pair": "Co–Co", "distance_Å": 8.06, "neighbours": 8, "spins": "67% opposed", "J_meV": -1.0}, {"pair": "Co–Co", "distance_Å": 10.09, "neighbours": 6, "spins": "parallel", "J_meV": {"from": -1.9, "to": -0.4}}]}, "ground_state": {"method": "r²SCAN", "program": "dft", "energy_above_hull_meV_per_atom": 100, "magnetic_order": "ferrimagnetic", "kind_of_order_is_decided_in_this_method": false}, "notes_on_the_results": {"notes": ["In this calculation it is a metal. The moment on La (0.16 μB) counts as induced, and not as a spin. Induced moments are by Hirshfeld's partitioning. The spins of Co are given the atoms' own moments, by Hirshfeld's partitioning, since the DFT code's figure for the moment that turns with each is much smaller, or of the other sign. The magnons depend on that choice, and are rough.", "All of one atom's couplings add up to: Co +83.8 meV. In such a sum each counts as positive where it favours this order. The model fades them out between 12 and 24 Å, and each sum is of the faded ones, though the chief couplings are given whole. Pairs that the crystal's symmetry relates have different couplings in this order, which no Heisenberg model on a rigid lattice would give. One cause may be that the order strains the cell, so that the pairs' lengths differ from those listed by up to 0.03 Å. The couplings are therefore averaged, and then add up to: Co +79.3 meV. In the model, parallel spins lie 20 meV per spin above this order, with the structure held.", "Cooled in UppASD, the model ends in a spiral or canted state, 6.8 meV per spin below this order. That gain is 14.6% of the cooled state's energy. In that state the Co–Co pairs at 6.28 Å that are opposed in this order have a mean cosine of +0.02, and the Co–Co pairs at 6.48 Å that are parallel in this order have a mean cosine of −0.46. That is for the averaged couplings. With those that were calculated, a small turn lowers this order's energy markedly, so a canted state or another order may lie lower.", "In a classical Monte Carlo (UppASD) the cooled state orders at 39 K, against 360 K in mean field. Since that state isn't the collinear order that was calculated, neither of its temperatures is given as a value. Couplings from small turns may not hold so far from the calculated order, so they suggest only that turning some spins would lower it. Moments this small change their size as they turn, which the model leaves out, so the temperatures may be wrong by a factor of two or more. In a ferrimagnet the Curie–Weiss temperature describes only the susceptibility far above the transition, and says little about the transition itself.", "The response is on a k-mesh of 192 points, with a smearing of 0.1 eV.", "A metal's distant couplings converge slowly. In our test on 142 metals of up to 16 atoms, by the force theorem, a k-mesh 1.5 times as fine, with the couplings faded out by 36 Å, changed the mean-field temperature by a median 1%. It changed those stiffnesses and magnon speeds that we would give as values by a median 3%, and one in ten by over 14%, and it reversed the order's stability against small turns in 9 of the metals.", "The remaining notes are on the crystal's structure and ground state.", "The magnetic order is undecided, since the lowest states are too close to rank with confidence.", "A non-collinear magnetic order, of which none was calculated, is likely to be lower.", "In its magnetic order, a distortion strains the crystal by up to 0.3% and shifts atoms by up to 0.02 Å, which is averaged out in the structure that is given."]}, "run_times": {"this_property": ["r²SCAN single point (19 atoms, 3×3×3 k-mesh, spin-polarised, light settings): 47 s on 4 vCPUs (Intel Xeon).", "r²SCAN single point with exchange couplings (19 atoms, 192 k-points, spin-polarised): 32 min on 16 vCPUs (Intel Xeon).", "UppASD, classical Heisenberg Monte Carlo temperature scan with the model's ground state (6 spins and 2,059 couplings per cell, supercells of some thousands of spins): 6.3 min on 2 vCPUs (Intel Xeon).", "Together these used 8.9 vCPU-hours."]}}